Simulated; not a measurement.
{"formula": "Na2LiSb", "space_group": "P6_3/mmc", "property": "orbital make-up of the electronic states", "method": {"name": "r²SCAN+rVV10, with Löwdin's projections of the states", "program": "our DFT code", "known_error": "In our tests on 61 crystals, our DFT code and VASP agreed within 0.05 eV on a centre and 1 point on a share nine times in ten, but another choice of orbitals often changes a share by 10 to 60% of itself, and typically moves a centre by 0.1 eV, or by 0.3 for an early metal's d and 0.7 for a metal's p."}, "notes": ["Our DFT code projects the states on free atoms' orbitals, made orthogonal by Löwdin's method, and our own script averages over energy, so counts and shares are approximate.", "A shell's centre is the mean energy of the middle 80% of its filled states, over all its element's atoms, and its marks are the means around their 10% and 90% points. Its count includes its share of the bonds, so a formally empty shell has one too.", "Energies are from the valence-band top, and states are counted down to −17 eV. A shell may have gaps between its marks, so its centre is a mean and needn't be a level. Weight in a distant band can pull a mark far out, and the centre too.", "The shares of the highest filled and the lowest empty state are means over any states that are degenerate with them. Those within 0.3 eV can differ, since a flatter band nearby can outweigh that state.", "These states are calculated without spin–orbit coupling, which would split Sb 5p.", "The remaining notes are on the crystal's structure and ground state.", "The gap in r²SCAN+rVV10 is typically 20 to 30% too narrow, by our tests.", "With spin–orbit coupling a gap in r²SCAN+rVV10 is usually too narrow, so it needn't be nearer the real one than the gap without."], "caution": "Some of these results are doubtful; see the notes after them.", "values": {"filled_shells": {"Sb 5s": {"electrons_per_atom": 1.7, "centre_eV": -8.09, "lower_mark_eV": -8.3, "upper_mark_eV": -7.2}, "Sb 5p": {"electrons_per_atom": 4.8, "centre_eV": -1.17, "lower_mark_eV": -2.2, "upper_mark_eV": -0.5}}, "shares_within_0.3_eV_of_the_valence_band_top_percent": {"Sb 5p": 95, "the rest": 4}, "shares_within_0.3_eV_of_the_conduction_band_bottom_percent": {"Sb 5s": 5, "Sb 5p": 4, "the rest": 91}, "shares_of_the_highest_filled_state_percent": {"Sb 5p": 97, "the rest": 3}, "shares_of_the_lowest_empty_state_percent": {"Sb 5s": 37, "the rest": 63}}, "structure": {"cell": {"a": 4.957, "c": 9.552}, "sites": [["Na", "4f", "1/3", "2/3", 0.5861], ["Li", "2b", 0, 0, 0.25], ["Sb", "2c", "1/3", "2/3", 0.25]], "relaxed_in": "r²SCAN+rVV10", "starting_structure": "a calculated one, made by putting other elements into a structure from the Materials Project or the Crystallography Open Database and relaxing it with the learned potential PET-OMat"}, "ground_state": {"method": "r²SCAN+rVV10", "program": "our DFT code", "energy_above_hull_meV_per_atom": 0, "magnetic_order": "none"}, "notes_on_the_results": {"notes": ["The rest of the states lies in shells that aren't named, such as most elements' outer s, or in no orbital, as between the atoms. At the conduction-band bottom it is so large that the named shells are a poor description. Most metals' empty p shells aren't projected on, so their neighbours' counts and shares take in part of that weight."]}, "run_times": {"this_property": ["Our DFT code, r²SCAN+rVV10 single point with density of states (8 atoms, 108 k-points, 1,014-point k-mesh for the density of states): 9 s on 16 vCPUs (Intel Xeon)."]}}